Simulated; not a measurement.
{"formula": "Pu2RhCu3", "space_group": "R-3m", "property": "electric field gradients and quadrupole couplings", "method": {"name": "r²SCAN", "program": "dft", "known_error": "In our tests on 74 crystals, none a known magnet or with a U, 83 quadrupole couplings lay typically 10% from the measured ones, but small ones can be far off, and in four salts with nearly degenerate d orbitals Fe's Mössbauer splittings were mostly 1.6 to 3 times too large."}, "notes": ["The gradients are for atoms at rest. Vzz is the tensor's principal value of largest size. A coupling is the size of eQVzz/h, for the isotope's tabulated quadrupole moment Q (Stone, IAEA, INDC(NDS)-0833, 2021).", "Spin–orbit coupling is left out, which can move the gradients at and beside Pu. In our tests it moved some heavy elements' by next to nothing, and Bi's in Bi₂Se₃ by over half.", "The remaining notes are on the crystal's structure and ground state.", "One compound that might be among its lowest competing phases, Pu₃₁Rh₂₀ (space group I4/mcm, with 102 atoms in its primitive cell), went uncalculated, so the energy above the hull may be too low.", "A partly filled 5f shell has several states in r²SCAN, and a calculation can end in one that is up to 0.1 eV per atom above the lowest, with another gap and another ranking of the magnetic orders. In our tests, r²SCAN's volumes for metals with moments on plutonium ran from 6% too small to 10% too large.", "The ground state's moments on plutonium are the spins alone, without the orbital moments that spin–orbit coupling brings. The real moments on plutonium, and their order, may be quite different, and in many such metals they vanish.", "DFT can miss strong correlation in the 5f bands of plutonium, so the real states at the Fermi level may be quite different.", "r²SCAN can give a metal moments that are too large, or that the real one lacks, and can choose the wrong order."], "caution": "Some of these results are doubtful; see the notes after them.", "structure": {"cell": {"a": 5.093, "c": 13.361}, "sites": [["Pu", "6c", 0, 0, 0.3735], ["Rh", "3a", 0, 0, 0], ["Cu", "9d", 0.5, 0, 0.5]], "relaxed_in": "r²SCAN", "starting_structure": "a calculated one from the Alexandria database"}, "values": {"sites": {"Pu": {"Vzz_1e21_V_per_m2": null}, "Rh": {"Vzz_1e21_V_per_m2": -9.13, "asymmetry": 0.19}, "Cu": {"Vzz_1e21_V_per_m2": -4.21, "asymmetry": 0.23, "isotope": "63Cu", "quadrupole_coupling_size_MHz": 22.4, "highest_NQR_line_MHz": 11.3}}}, "ground_state": {"method": "r²SCAN", "program": "dft", "energy_above_hull_meV_per_atom": 7, "magnetic_order": "antiferromagnetic"}, "notes_on_the_results": {"notes": ["In 10²¹ V/m², Vzz comes out as −5.46 (asymmetry 0.45) at Pu. That isn't given as a value, since the f shell may be partly filled, and this calculation can't be relied on for which of its orbitals are filled.", "By Löwdin's projections, Cu's d orbitals hold 9.68 electrons, and dxy + dx²−y² − (dxz + dyz)/2 − dz² is +0.01, with z along the axis of Vzz. These counts move charge from anions to cations, so they compare only between sites with like neighbours, and to about 0.03 electron. A positive imbalance makes Vzz more positive, but uneven p orbitals, which aren't counted, often outweigh it.", "At Rh, a coarser mesh of k-points may change the gradient by up to a quarter, or by 0.04 × 10²¹ V/m² where it is small.", "The gradients are those of the magnetic state, whose order, uneven filling of the orbitals or slight distortion can give a site a gradient or an asymmetry that the structure's symmetry forbids. Where it makes a site's atoms differ, the largest is given. Vzz runs from −4.21 to −4.04 at Cu. An NQR line leaves out the hyperfine field of that order, which would split it.", "The remaining notes are on the crystal's structure and ground state.", "Spin–orbit coupling takes the ground state's density of states at the Fermi level from 0.81 to 1.02 per eV per atom. So large a change may come from a sharp peak, and is then unreliable."]}, "run_times": {"this_property": ["r²SCAN single point with electric field gradients, 2 runs (12 atoms, spin-polarised): 2.2 min (450 k-points) and 5.4 min (972 k-points) on 16 vCPUs (Intel Xeon).", "r²SCAN single point (12 atoms, 450 k-points, spin-polarised): 3.1 min on 16 vCPUs (Intel Xeon).", "Together these used 2.9 vCPU-hours."]}}